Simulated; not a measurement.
{"formula": "RbSrNbS4", "space_group": "P2_1/m", "property": "Bader charges", "method": {"name": "r²SCAN+rVV10, with Bader's analysis of the density", "program": "our DFT code", "known_error": "In our tests on over 100 crystals, our DFT code's and VASP's mean charges of an element differed by 0.01 e in the median, and by about 0.3 e at most, in perchlorates, where our DFT code's match a calculation with all the electrons."}, "notes": ["A Bader charge is not an oxidation state: in a salt it's usually smaller, and in an alloy it also counts how the atoms share the space.", "Our own script averages the atoms' charges, and gives any maximum of the density on a bond between two like atoms of a non-metal or metalloid to those atoms.", "The remaining notes are on the crystal's structure and ground state.", "The gap in r²SCAN+rVV10 is typically 20 to 30% too narrow, by our tests."], "structure": {"cell": {"a": 6.971, "b": 6.867, "c": 8.994, "beta": 107.92}, "sites": [["Rb", "2e", 0.2214, 0.25, 0.4338], ["Sr", "2e", 0.2694, 0.25, 0.9483], ["Nb", "2e", 0.7127, 0.25, 0.8142], ["S", "2e", 0.9052, 0.25, 0.0684], ["S", "2e", 0.9108, 0.25, 0.6552], ["S", "4f", 0.502, 0.008, 0.2283]], "relaxed_in": "r²SCAN+rVV10", "starting_structure": "a calculated one from the Alexandria database"}, "values": {"mean_charges_e": {"Rb": 0.84, "Sr": 1.56, "Nb": 1.9, "S": -1.08}, "mean_basin_volumes_Å3": {"Rb": 28.5, "Sr": 19.3, "Nb": 14.0, "S": 35.5}}, "ground_state": {"method": "r²SCAN+rVV10", "program": "our DFT code", "energy_above_hull_meV_per_atom": 0, "magnetic_order": "none"}, "run_times": {"this_property": ["Our DFT code, r²SCAN+rVV10 single point with Bader charges (14 atoms, 96 k-points): 14 s on 16 vCPUs (AMD EPYC)."]}}